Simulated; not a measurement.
{"material": "amorphous SiO₂/largely crystalline HfO₂ with an oxide layer of 75% In and 25% Sr", "family": "dipole layers between amorphous silica and largely crystalline hafnia", "design": {"dopant": "In", "codopant": "Sr", "share": 25}, "added_cations_1e14_per_cm2": {"In": 5.44, "Sr": 1.81}, "method": "Learned potentials made this structure. NEP89 quenched the two films, and PET-MAD relaxed them, and then, with every mass set to 25 u, melted the middle of the stack at 5000 K, held it at 3200 K for 4.5 ps, cooled it to 1400 K in 9 ps and then to 100 K, and relaxed it. r²SCAN at 500 eV (PAW, Γ point, dipole correction) then relaxed it for up to 12 steps, towards 0.12 eV/Å. Atoms tagged 0 stayed where the potentials put them, and those tagged 2 moved as one body. The undoped stacks' and crystalline oxides' values were calculated beforehand in the DFT code, with the same PAW files. A threshold shift is the vacuum step of a blank, which is the same stack with a layer of HfO₂, less this stack's.", "check_against_measurements": "This method missed its check: for six elements, differences between mean shifts were 0.32 V off, where 0.25 was allowed and predicting no change gives 0.44. That supports a large change's direction, and not its size. The other quantities are unchecked. No measured shift was compared for In. Measured with Sr alone, in other stacks: the most negative of five caps of unknown dose (Kirsch et al., Applied Physics Letters, 2008), whose shifts were 0.25 to 0.6 V in size (Sivasubramani et al., VLSI Symposium 2007).", "limits": "There is no silicon channel, gate metal or fixed charge, and the layer was put at the interface by hand. The potentials have no explicit long-range electrostatics. PET-MAD's energies favour large dipoles more than r²SCAN's do, so it probably exaggerates differences between layers. The slab's free faces can set its gap. The melt's height is fixed by an assumed volume for each oxide, which the added thickness mostly repeats.", "note": "This is one small glass. Its step scatters from glass to glass by 0.6 to 1.2 V, depending on the layer, so only the mean of many is a prediction. A state's shares are as the DFT code divides it among the atoms, and another division would give other shares.", "zero_of_the_shifts": "The blank only adds HfO₂ to HfO₂, which should shift nothing, yet its vacuum step lies 0.26 ± 0.05 V from that of the stack with no layer, for an unknown cause. So the zero of these shifts is unsure by about that much, and those from the blank were mostly more negative than the measured ones.", "threshold_shift_of_all_cells_V": {"mean": -0.549, "standard_error": 0.076, "cells": 127, "mean_from_the_stack_with_no_layer": -0.278}, "r2SCAN": {"vacuum_step_hafnia_less_silica_eV": -0.179, "slab_gap_eV": 2.703, "highest_filled_state_shares": {"Si": 0.0, "O": 0.95, "Hf": 0.04, "In": 0.0, "Sr": 0.0}, "lowest_empty_state_shares": {"Si": 0.04, "O": 0.58, "Hf": 0.04, "In": 0.32, "Sr": 0.02}, "threshold_shift_V": -1.674, "largest_force_left_eV_per_angstrom": 0.071, "dopants": {"In": {"effective_coordination_number": 4.58, "oxygen_bond_angstrom": 2.122, "share_of_its_oxygens_on_Si": 0.57, "share_of_its_oxygens_on_Hf": 0.43}, "Sr": {"effective_coordination_number": 4.74, "oxygen_bond_angstrom": 2.549, "share_of_its_oxygens_on_Si": 0.5, "share_of_its_oxygens_on_Hf": 0.4}}, "Si_O_Si_bridges": 40, "oxygens_on_one_Si": 16, "O_O_bonds": 0}, "structure_from_the_learned_potentials": {"cell_angstrom": [10.5, 10.5, 29.0], "elements": "Si Si Si O O O O O Si O O O O O O O O O Si O Si O O O Si O O O O O Si O Si O O Si Si O Si Si Si O O O Si O O O Si O O Si O Si Si O O O O O O O O Si O O O Si Si O Si Si Hf O O Hf Hf O Hf O O O O O O Hf O Hf O Hf Hf O O Hf Hf O O O O Hf O O Hf O O O O Hf Hf Hf O Hf O O O O O Hf O O O O O Hf O Hf Hf O Hf O O O Hf O Hf O O O O O Hf O O O O O In O Sr O In O O In In In O O Sr O In O O", "tags": "1010001100100101101101001010101101011000111101100110110100011001010110001221222122211212222212121222111211211122111121211121212211112222212111211111111111111111111", "positions_angstrom": [[2.887, 1.2, 14.197], [5.356, 6.507, 5.923], [5.471, 1.684, 9.328], [4.18, 5.397, 5.762], [1.628, 4.806, 5.69], [1.114, 8.47, 7.857], [6.22, 0.721, 10.418], [5.259, 3.032, 12.63], [8.049, 5.33, 6.134], [6.78, 2.412, 8.587], [0.716, 0.041, 12.358], [6.089, 2.103, 6.07], [2.906, 4.525, 7.986], [4.39, 2.496, 10.268], [0.042, 10.028, 6.058], [10.022, 2.22, 12.978], [3.881, 6.721, 12.237], [6.75, 5.894, 5.329], [3.162, 5.561, 9.189], [4.828, 8.062, 14.386], [1.043, 8.726, 6.264], [5.371, 7.884, 9.953], [2.514, 9.02, 5.705], [9.442, 9.755, 8.391], [0.773, 1.681, 9.507], [4.476, 9.098, 7.609], [3.23, 1.388, 12.608], [7.927, 3.803, 6.643], [2.978, 9.284, 11.704], [8.487, 1.21, 6.84], [9.046, 4.88, 11.417], [2.702, 3.756, 11.86], [0.017, 8.71, 9.014], [6.366, 6.594, 11.899], [3.513, 2.834, 6.049], [3.909, 2.664, 11.81], [9.905, 0.934, 12.017], [0.571, 7.324, 5.604], [4.574, 1.642, 6.422], [4.758, 7.742, 8.443], [0.016, 2.67, 14.447], [9.983, 1.424, 10.459], [6.984, 4.751, 14.67], [6.861, 9.682, 15.164], [0.358, 5.767, 6.043], [1.229, 3.191, 9.72], [0.664, 8.982, 10.425], [5.62, 6.753, 7.505], [9.351, 6.058, 8.569], [1.889, 5.596, 10.176], [9.011, 5.067, 9.777], [4.083, 9.208, 6.028], [4.545, 5.394, 10.069], [1.472, 4.231, 10.928], [9.804, 0.37, 7.262], [9.513, 7.478, 9.338], [4.896, 7.964, 5.303], [0.142, 5.61, 7.664], [4.504, 1.344, 8.027], [6.556, 2.334, 16.369], [0.148, 4.5, 11.788], [0.369, 1.413, 7.967], [4.37, 0.25, 5.604], [4.98, 6.636, 11.063], [9.456, 5.36, 5.308], [1.95, 0.683, 10.035], [3.315, 7.041, 8.609], [1.705, 10.018, 11.154], [5.79, 8.582, 15.601], [8.207, 6.273, 7.455], [3.06, 4.377, 6.362], [7.349, 2.369, 7.051], [6.036, 7.522, 18.178], [9.854, 5.189, 23.64], [6.358, 7.996, 23.696], [8.224, 10.377, 19.555], [1.108, 9.147, 23.265], [9.856, 10.439, 23.641], [8.105, 3.897, 23.269], [7.781, 0.789, 17.836], [1.106, 7.678, 21.874], [1.104, 5.153, 21.682], [2.855, 5.19, 23.636], [7.114, 1.77, 14.062], [6.468, 1.115, 20.057], [2.856, 1.314, 22.166], [6.308, 9.117, 19.414], [8.108, 9.146, 23.269], [6.353, 2.747, 23.697], [6.355, 1.31, 22.171], [1.105, 3.898, 23.264], [8.104, 2.426, 21.883], [6.306, 6.396, 20.004], [2.857, 6.564, 22.166], [7.968, 5.244, 19.513], [4.614, 10.403, 21.683], [10.461, 4.22, 14.74], [2.857, 8.0, 23.691], [4.611, 5.154, 21.684], [4.606, 3.897, 23.266], [4.508, 3.557, 17.973], [2.888, 3.79, 19.981], [1.129, 10.254, 19.551], [8.107, 7.676, 21.88], [2.909, 6.313, 20.079], [1.05, 6.661, 17.92], [8.105, 5.15, 21.686], [1.294, 5.318, 19.42], [7.843, 0.818, 15.75], [6.214, 2.339, 18.373], [4.608, 7.678, 21.878], [9.854, 1.311, 22.169], [9.887, 9.152, 19.058], [1.565, 3.948, 17.876], [1.481, 0.847, 17.842], [4.606, 6.207, 17.976], [8.105, 10.401, 21.686], [5.592, 3.066, 14.746], [6.355, 5.188, 23.643], [2.822, 9.182, 19.36], [4.557, 1.107, 18.224], [9.655, 9.559, 16.189], [1.104, 10.403, 21.682], [7.891, 5.555, 16.226], [9.859, 7.999, 23.692], [4.508, 10.175, 19.576], [4.61, 9.147, 23.267], [1.104, 2.426, 21.875], [2.833, 2.479, 18.481], [6.384, 3.86, 19.725], [1.546, 2.057, 14.686], [9.853, 5.831, 19.986], [6.357, 6.561, 22.17], [4.606, 2.428, 21.877], [9.855, 6.562, 22.168], [6.356, 10.437, 23.645], [2.857, 10.44, 23.635], [5.083, 8.924, 17.011], [2.854, 2.75, 23.69], [8.002, 6.827, 18.061], [4.538, 4.964, 19.576], [2.763, 1.127, 20.086], [9.856, 2.749, 23.694], [9.845, 0.996, 20.069], [4.353, 4.697, 14.796], [8.048, 4.25, 17.747], [2.923, 8.273, 13.456], [9.429, 6.584, 15.649], [2.601, 5.56, 16.265], [9.705, 1.699, 15.496], [7.108, 1.92, 11.988], [1.638, 6.996, 14.369], [8.007, 3.744, 11.76], [9.956, 7.82, 17.366], [10.395, 6.102, 13.829], [5.473, 6.056, 13.767], [9.02, 6.287, 12.281], [4.098, 1.756, 15.064], [7.649, 8.636, 11.067], [8.488, 0.195, 12.142], [0.794, 0.216, 16.008], [2.416, 10.18, 14.638], [6.53, 7.135, 16.025]]}, "structure_after_r2SCAN": {"cell_angstrom": [10.5, 10.5, 29.0], "elements": "Si Si Si O O O O O Si O O O O O O O O O Si O Si O O O Si O O O O O Si O Si O O Si Si O Si Si Si O O O Si O O O Si O O Si O Si Si O O O O O O O O Si O O O Si Si O Si Si Hf O O Hf Hf O Hf O O O O O O Hf O Hf O Hf Hf O O Hf Hf O O O O Hf O O Hf O O O O Hf Hf Hf O Hf O O O O O Hf O O O O O Hf O Hf Hf O Hf O O O Hf O Hf O O O O O Hf O O O O O In O Sr O In O O In In In O O Sr O In O O", "tags": "1010001100100101101101001010101101011000111101100110110100011001010110001221222122211212222212121222111211211122111121211121212211112222212111211111111111111111111", "positions_angstrom": [[2.92, 1.098, 14.136], [5.356, 6.507, 5.923], [5.46, 1.702, 9.326], [4.18, 5.397, 5.762], [1.628, 4.806, 5.69], [1.114, 8.47, 7.857], [6.172, 0.738, 10.416], [5.294, 2.956, 12.609], [8.049, 5.33, 6.134], [6.78, 2.412, 8.587], [0.77, -0.01, 12.341], [6.089, 2.103, 6.07], [2.906, 4.525, 7.986], [4.361, 2.522, 10.238], [0.042, 10.028, 6.058], [9.997, 2.112, 12.989], [3.938, 6.671, 12.2], [6.75, 5.894, 5.329], [3.175, 5.553, 9.188], [4.842, 7.96, 14.374], [1.043, 8.726, 6.264], [5.411, 7.829, 9.945], [2.514, 9.02, 5.705], [9.442, 9.755, 8.391], [0.812, 1.633, 9.502], [4.476, 9.098, 7.609], [3.257, 1.313, 12.545], [7.927, 3.803, 6.643], [3.007, 9.195, 11.646], [8.487, 1.21, 6.84], [9.076, 4.782, 11.388], [2.729, 3.716, 11.904], [0.017, 8.71, 9.014], [6.407, 6.434, 11.872], [3.513, 2.834, 6.049], [3.934, 2.621, 11.799], [9.934, 0.848, 12.001], [0.571, 7.324, 5.604], [4.574, 1.642, 6.422], [4.758, 7.742, 8.443], [0.044, 2.549, 14.442], [10.031, 1.388, 10.463], [7.005, 4.663, 14.635], [6.838, 9.6, 15.175], [0.358, 5.767, 6.043], [1.32, 3.123, 9.726], [0.647, 8.927, 10.442], [5.62, 6.753, 7.505], [9.351, 6.058, 8.569], [1.914, 5.551, 10.193], [9.023, 5.046, 9.76], [4.083, 9.208, 6.028], [4.57, 5.353, 10.024], [1.524, 4.171, 10.933], [9.804, 0.37, 7.262], [9.518, 7.47, 9.335], [4.896, 7.964, 5.303], [0.142, 5.61, 7.664], [4.504, 1.344, 8.027], [6.587, 2.229, 16.327], [0.169, 4.394, 11.759], [0.369, 1.413, 7.967], [4.37, 0.25, 5.604], [5.035, 6.574, 11.027], [9.456, 5.36, 5.308], [1.964, 0.583, 9.975], [3.315, 7.041, 8.609], [1.738, 9.951, 11.13], [5.778, 8.482, 15.607], [8.207, 6.273, 7.455], [3.06, 4.377, 6.362], [7.349, 2.369, 7.051], [6.055, 7.384, 18.165], [9.86, 5.029, 23.599], [6.363, 7.836, 23.654], [8.231, 10.25, 19.525], [1.114, 8.987, 23.223], [9.862, 10.279, 23.6], [8.111, 3.737, 23.228], [7.787, 0.652, 17.791], [1.112, 7.518, 21.833], [1.11, 4.993, 21.641], [2.861, 5.03, 23.595], [7.153, 1.666, 14.024], [6.48, 0.975, 20.01], [2.862, 1.154, 22.125], [6.308, 8.978, 19.381], [8.114, 8.986, 23.228], [6.359, 2.587, 23.655], [6.361, 1.15, 22.13], [1.111, 3.738, 23.223], [8.109, 2.266, 21.841], [6.317, 6.249, 19.961], [2.863, 6.404, 22.125], [7.987, 5.102, 19.473], [4.62, 10.243, 21.642], [10.508, 4.101, 14.722], [2.863, 7.84, 23.65], [4.617, 4.994, 21.643], [4.612, 3.737, 23.225], [4.515, 3.41, 17.93], [2.894, 3.634, 19.94], [1.143, 10.116, 19.518], [8.113, 7.516, 21.839], [2.917, 6.158, 20.019], [1.044, 6.516, 17.87], [8.111, 4.99, 21.645], [1.3, 5.172, 19.375], [7.87, 0.713, 15.732], [6.211, 2.191, 18.336], [4.614, 7.518, 21.837], [9.86, 1.151, 22.128], [9.887, 9.028, 19.001], [1.583, 3.815, 17.819], [1.498, 0.71, 17.795], [4.644, 6.052, 17.932], [8.111, 10.241, 21.645], [5.626, 2.97, 14.72], [6.361, 5.028, 23.602], [2.817, 9.034, 19.312], [4.567, 0.958, 18.178], [9.686, 9.42, 16.102], [1.11, 10.243, 21.641], [7.916, 5.455, 16.196], [9.865, 7.839, 23.651], [4.498, 10.031, 19.533], [4.616, 8.987, 23.226], [1.11, 2.266, 21.834], [2.838, 2.345, 18.435], [6.402, 3.715, 19.666], [1.575, 1.937, 14.628], [9.864, 5.682, 19.94], [6.363, 6.401, 22.129], [4.612, 2.268, 21.836], [9.861, 6.402, 22.127], [6.362, 10.277, 23.604], [2.863, 10.28, 23.594], [5.048, 8.782, 17.008], [2.86, 2.59, 23.649], [8.024, 6.707, 18.03], [4.549, 4.815, 19.538], [2.764, 0.975, 20.036], [9.862, 2.589, 23.652], [9.843, 0.864, 20.022], [4.372, 4.586, 14.768], [8.089, 4.141, 17.69], [2.957, 8.19, 13.414], [9.441, 6.481, 15.588], [2.645, 5.469, 16.255], [9.748, 1.587, 15.504], [7.141, 1.808, 11.961], [1.684, 6.887, 14.311], [8.04, 3.643, 11.701], [9.972, 7.703, 17.331], [10.45, 5.965, 13.827], [5.481, 5.955, 13.749], [9.076, 6.199, 12.254], [4.131, 1.655, 15.0], [7.903, 8.292, 11.311], [8.54, 0.066, 12.088], [0.829, 0.08, 15.966], [2.468, 10.072, 14.57], [6.559, 7.053, 16.002]]}, "run_times": ["melt and quench of 2 cells with the learned potential PET-MAD, 64 runs (163 atoms): 2,027 to 4,912 s each on 4 vCPUs (AMD EPYC, Intel Xeon).", "r²SCAN relaxation, 127 runs (163 atoms): 136 to 1,043 s each on 16 vCPUs (AMD EPYC, Intel Xeon).", "HSE06 single point, 4 runs (163 atoms): 420 to 833 s each on 16 vCPUs (AMD EPYC, Intel Xeon)."]}